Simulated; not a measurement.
{"material": "amorphous SiO₂/largely crystalline HfO₂ with an oxide layer of 75% Ag and 25% Mg", "family": "dipole layers between amorphous silica and largely crystalline hafnia", "design": {"dopant": "Mg", "codopant": "Ag", "share": 75}, "added_cations_1e14_per_cm2": {"Ag": 5.44, "Mg": 1.81}, "method": "Learned potentials made this structure. NEP89 quenched the two films, and PET-MAD relaxed them, and then, with every mass set to 25 u, melted the middle of the stack at 5000 K, held it at 3200 K for 4.5 ps, cooled it to 1400 K in 9 ps and then to 100 K, and relaxed it. r²SCAN at 500 eV (PAW, Γ point, dipole correction) then relaxed it for up to 12 steps, towards 0.12 eV/Å. Atoms tagged 0 stayed where the potentials put them, and those tagged 2 moved as one body. The undoped stacks' and crystalline oxides' values were calculated beforehand in the DFT code, with the same PAW files. A threshold shift is the vacuum step of a blank, which is the same stack with a layer of HfO₂, less this stack's.", "check_against_measurements": "This method missed its check: for six elements, differences between mean shifts were 0.32 V off, where 0.25 was allowed and predicting no change gives 0.44. That supports a large change's direction, and not its size. The other quantities are unchecked. No measured shift was compared for Ag.", "limits": "There is no silicon channel, gate metal or fixed charge, and the layer was put at the interface by hand. The potentials have no explicit long-range electrostatics. PET-MAD's energies favour large dipoles more than r²SCAN's do, so it probably exaggerates differences between layers. The slab's free faces can set its gap. The melt's height is fixed by an assumed volume for each oxide, which the added thickness mostly repeats.", "note": "This is one small glass. Its step scatters from glass to glass by 0.6 to 1.2 V, depending on the layer, so only the mean of many is a prediction. A state's shares are as the DFT code divides it among the atoms, and another division would give other shares.", "zero_of_the_shifts": "The blank only adds HfO₂ to HfO₂, which should shift nothing, yet its vacuum step lies 0.26 ± 0.05 V from that of the stack with no layer, for an unknown cause. So the zero of these shifts is unsure by about that much, and those from the blank were mostly more negative than the measured ones.", "threshold_shift_of_all_cells_V": {"mean": -0.831, "standard_error": 0.078, "cells": 123, "mean_from_the_stack_with_no_layer": -0.569}, "r2SCAN": {"vacuum_step_hafnia_less_silica_eV": -0.057, "slab_gap_eV": 2.289, "highest_filled_state_shares": {"O": 0.61, "Si": 0.0, "Hf": 0.05, "Ag": 0.34, "Mg": 0.0}, "lowest_empty_state_shares": {"O": 0.39, "Si": 0.04, "Hf": 0.01, "Ag": 0.56, "Mg": 0.0}, "threshold_shift_V": -1.233, "largest_force_left_eV_per_angstrom": 0.86, "dopants": {"Ag": {"effective_coordination_number": 2.81, "oxygen_bond_angstrom": 2.284, "share_of_its_oxygens_on_Si": 0.65, "share_of_its_oxygens_on_Hf": 0.47}, "Mg": {"effective_coordination_number": 4.22, "oxygen_bond_angstrom": 2.06, "share_of_its_oxygens_on_Si": 0.25, "share_of_its_oxygens_on_Hf": 0.88}}, "Si_O_Si_bridges": 45, "oxygens_on_one_Si": 7, "O_O_bonds": 0}, "structure_from_the_learned_potentials": {"cell_angstrom": [10.5, 10.5, 28.0], "elements": "O O O Si O Si Si Si Si O O O Si O O Si O O Si O Si O O Si O Si O Si O Si O O O O O Si O O Si O Si O O O O O O Si O O O O O O O Si O Si Si Si Si O Si O O O O O Si O O O O Hf O Hf Hf O O O O O O O O O Hf Hf O O O Hf O Hf O O O O Hf O Hf O O O Hf O Hf Hf O O O O Hf Hf Hf O Hf Hf O Hf O O O Hf Hf Hf O O O Hf O Hf O O O O O O O O Hf O O O O O Ag O O Ag O Ag Ag Ag Mg Ag Mg", "tags": "1010011110010111110000110000100011111101010100100001000111101011010101002212212212222111212111222221221121112122122111121111221212211121211112221111111111111", "positions_angstrom": [[4.514, 5.985, 11.515], [8.64, 5.703, 7.468], [1.916, 9.687, 9.065], [5.654, 4.928, 6.658], [6.681, 10.021, 8.768], [6.132, 1.04, 9.072], [0.806, 5.721, 13.417], [2.961, 6.056, 11.32], [1.323, 4.661, 9.158], [6.353, 4.644, 8.105], [8.553, 8.902, 7.35], [0.1, 5.033, 12.171], [1.719, 0.686, 8.449], [4.541, 3.459, 15.26], [9.258, 8.685, 11.856], [9.444, 10.196, 11.296], [4.7, 0.958, 9.883], [1.595, 1.594, 9.765], [2.967, 1.622, 5.88], [2.766, 3.223, 5.569], [8.082, 9.222, 8.847], [2.188, 3.916, 7.938], [7.824, 7.913, 9.79], [1.732, 1.094, 11.325], [8.873, 7.211, 5.321], [7.969, 4.474, 8.315], [9.904, 9.843, 5.309], [2.728, 4.519, 6.522], [0.555, 7.22, 14.076], [0.227, 0.651, 5.85], [0.451, 7.987, 6.69], [4.494, 1.259, 5.386], [8.784, 3.245, 11.808], [9.168, 10.138, 9.681], [8.098, 4.524, 9.88], [2.795, 8.349, 9.302], [2.002, 2.39, 12.17], [6.859, 7.772, 12.35], [8.563, 2.838, 5.927], [2.953, 10.467, 11.535], [8.208, 5.837, 5.897], [7.025, 1.908, 10.147], [2.876, 1.287, 7.474], [6.567, 2.398, 12.897], [8.455, 3.114, 7.541], [5.592, 3.574, 5.793], [2.348, 5.903, 12.85], [9.53, 8.482, 6.136], [0.432, 0.506, 7.465], [6.58, 5.996, 5.85], [1.726, 0.815, 5.188], [2.46, 4.865, 10.311], [4.114, 5.325, 6.784], [0.811, 6.047, 8.477], [7.326, 1.817, 5.512], [8.152, 7.578, 11.372], [5.561, 9.952, 11.833], [4.363, 10.145, 10.79], [5.948, 8.909, 13.032], [1.43, 6.865, 7.225], [7.645, 2.101, 11.706], [1.761, 5.754, 6.074], [9.4, 4.606, 11.084], [10.482, 4.11, 9.855], [8.563, 4.352, 5.241], [8.627, 6.078, 11.528], [5.712, 1.647, 7.625], [4.256, 8.88, 9.777], [5.797, 2.002, 6.054], [0.417, 0.212, 11.704], [2.737, 7.598, 7.855], [9.898, 2.016, 5.546], [8.243, 2.992, 20.999], [9.717, 9.992, 22.383], [7.451, 8.612, 19.164], [9.718, 2.992, 22.384], [1.879, 8.241, 21.28], [8.362, 0.66, 12.021], [0.512, 4.74, 22.751], [2.992, 6.491, 20.996], [9.661, 3.506, 17.397], [5.713, 6.493, 20.802], [8.571, 1.243, 22.812], [3.32, 4.742, 22.81], [8.241, 6.495, 21.0], [10.181, 9.743, 15.258], [0.822, 2.728, 18.502], [0.446, 8.012, 15.993], [0.512, 8.242, 22.754], [4.538, 8.529, 13.782], [5.712, 9.992, 20.803], [2.234, 9.86, 18.269], [6.536, 3.232, 17.122], [5.468, 3.88, 18.712], [0.466, 2.991, 20.796], [5.761, 1.241, 22.759], [2.995, 2.992, 20.995], [8.572, 8.244, 22.812], [4.466, 2.99, 22.386], [1.769, 1.106, 19.217], [7.13, 1.243, 21.287], [3.319, 1.242, 22.809], [9.444, 6.687, 16.479], [8.194, 1.77, 15.555], [7.131, 4.743, 21.286], [9.68, 1.331, 18.76], [2.674, 6.22, 18.483], [6.063, 9.931, 18.418], [0.463, 9.99, 20.797], [5.63, 8.774, 16.89], [0.464, 6.492, 20.797], [8.573, 4.744, 22.811], [4.757, 9.763, 15.433], [7.128, 8.243, 21.289], [1.882, 4.74, 21.28], [3.853, 2.816, 18.213], [9.418, 4.809, 15.864], [9.21, 9.872, 18.968], [4.458, 5.53, 18.249], [4.463, 9.991, 22.387], [2.116, 9.249, 16.371], [3.196, 0.569, 14.97], [1.665, 4.575, 19.052], [6.56, 2.845, 14.898], [1.88, 1.242, 21.28], [9.717, 6.492, 22.383], [5.581, 1.085, 15.863], [5.761, 4.741, 22.756], [1.617, 1.896, 16.76], [4.464, 6.49, 22.386], [5.716, 2.991, 20.802], [3.761, 1.954, 16.489], [7.98, 10.35, 17.351], [4.062, 0.096, 17.799], [3.319, 8.242, 22.808], [2.517, 8.144, 19.168], [0.512, 1.243, 22.751], [0.15, 9.007, 18.029], [2.337, 7.429, 10.592], [6.874, 1.239, 19.1], [8.104, 2.007, 17.563], [2.991, 9.992, 20.996], [8.24, 9.993, 20.999], [5.76, 8.242, 22.761], [6.651, 9.67, 14.298], [7.184, 4.719, 19.242], [6.198, 5.187, 10.731], [7.763, 4.442, 14.936], [0.516, 4.725, 14.693], [8.09, 6.447, 18.264], [1.882, 6.552, 16.729], [3.248, 2.988, 13.663], [4.148, 3.228, 11.007], [2.253, 8.592, 13.126], [8.282, 10.284, 15.285], [3.194, 5.187, 15.593], [1.288, 0.396, 15.425]]}, "structure_after_r2SCAN": {"cell_angstrom": [10.5, 10.5, 28.0], "elements": "O O O Si O Si Si Si Si O O O Si O O Si O O Si O Si O O Si O Si O Si O Si O O O O O Si O O Si O Si O O O O O O Si O O O O O O O Si O Si Si Si Si O Si O O O O O Si O O O O Hf O Hf Hf O O O O O O O O O Hf Hf O O O Hf O Hf O O O O Hf O Hf O O O Hf O Hf Hf O O O O Hf Hf Hf O Hf Hf O Hf O O O Hf Hf Hf O O O Hf O Hf O O O O O O O O Hf O O O O O Ag O O Ag O Ag Ag Ag Mg Ag Mg", "tags": "1010011110010111110000110000100011111101010100100001000111101011010101002212212212222111212111222221221121112122122111121111221212211121211112221111111111111", "positions_angstrom": [[4.616, 6.109, 11.201], [8.64, 5.703, 7.468], [1.907, 9.687, 9.028], [5.654, 4.928, 6.658], [6.681, 10.021, 8.768], [6.236, 1.057, 9.036], [0.885, 5.885, 13.148], [3.061, 6.08, 11.183], [1.327, 4.66, 9.133], [6.353, 4.644, 8.105], [8.553, 8.902, 7.35], [0.248, 5.271, 11.812], [1.719, 0.686, 8.449], [4.619, 3.774, 14.671], [9.157, 8.597, 11.838], [9.473, 10.061, 11.268], [4.813, 1.06, 9.868], [1.627, 1.558, 9.836], [2.967, 1.622, 5.88], [2.766, 3.223, 5.569], [8.082, 9.222, 8.847], [2.188, 3.916, 7.938], [7.808, 7.872, 9.738], [1.668, 0.936, 11.381], [8.873, 7.211, 5.321], [7.969, 4.474, 8.315], [9.904, 9.843, 5.309], [2.728, 4.519, 6.522], [0.654, 7.418, 13.637], [0.227, 0.651, 5.85], [0.451, 7.987, 6.69], [4.494, 1.259, 5.386], [9.018, 3.214, 11.742], [9.176, 10.099, 9.662], [8.158, 4.472, 9.86], [2.824, 8.385, 9.265], [1.533, 1.892, 12.614], [6.794, 7.681, 12.292], [8.563, 2.838, 5.927], [3.072, 10.553, 11.489], [8.208, 5.837, 5.897], [7.265, 1.866, 9.998], [2.876, 1.287, 7.474], [6.64, 2.528, 12.531], [8.455, 3.114, 7.541], [5.592, 3.574, 5.793], [2.494, 5.862, 12.719], [9.53, 8.482, 6.136], [0.432, 0.506, 7.465], [6.58, 5.996, 5.85], [1.726, 0.815, 5.188], [2.517, 4.834, 10.247], [4.114, 5.325, 6.784], [0.811, 6.047, 8.477], [7.326, 1.817, 5.512], [8.081, 7.492, 11.322], [5.695, 9.944, 11.666], [4.446, 10.211, 10.718], [6.005, 8.932, 12.919], [1.43, 6.865, 7.225], [7.852, 2.104, 11.556], [1.761, 5.754, 6.074], [9.471, 4.604, 10.983], [10.51, 4.009, 9.74], [8.563, 4.352, 5.241], [8.546, 5.987, 11.535], [5.712, 1.647, 7.625], [4.27, 8.971, 9.685], [5.797, 2.002, 6.054], [0.533, -0.198, 11.505], [2.737, 7.598, 7.855], [9.898, 2.016, 5.546], [8.409, 3.312, 20.459], [9.883, 10.31, 21.844], [7.632, 8.914, 18.65], [9.884, 3.311, 21.844], [2.045, 8.56, 20.74], [8.54, 0.675, 12.0], [0.679, 5.059, 22.211], [3.158, 6.81, 20.456], [9.747, 3.841, 16.951], [5.88, 6.812, 20.262], [8.738, 1.562, 22.272], [3.486, 5.061, 22.27], [8.407, 6.814, 20.46], [10.334, 10.088, 14.694], [0.96, 3.066, 17.959], [0.579, 8.397, 15.505], [0.678, 8.561, 22.214], [4.584, 8.609, 13.642], [5.878, 10.311, 20.263], [2.332, 10.213, 17.69], [6.659, 3.557, 16.64], [5.578, 4.211, 18.218], [0.632, 3.31, 20.256], [5.927, 1.56, 22.219], [3.161, 3.311, 20.455], [8.738, 8.563, 22.272], [4.632, 3.31, 21.846], [1.916, 1.445, 18.667], [7.296, 1.562, 20.748], [3.485, 1.562, 22.269], [9.537, 7.107, 15.994], [8.308, 2.093, 15.079], [7.297, 5.062, 20.746], [9.832, 1.628, 18.237], [2.801, 6.567, 17.974], [6.223, 10.225, 17.963], [0.629, 10.31, 20.257], [5.618, 8.99, 16.6], [0.63, 6.811, 20.257], [8.739, 5.063, 22.271], [4.761, 10.068, 15.157], [7.294, 8.562, 20.749], [2.048, 5.059, 20.74], [3.973, 3.176, 17.687], [9.374, 5.194, 15.497], [9.368, 10.189, 18.444], [4.587, 5.876, 17.757], [4.629, 10.31, 21.847], [2.302, 9.608, 15.774], [3.393, 0.937, 14.467], [1.814, 4.905, 18.504], [6.636, 3.16, 14.509], [2.046, 1.561, 20.74], [9.883, 6.811, 21.843], [5.711, 1.396, 15.446], [5.927, 5.06, 22.216], [1.729, 2.262, 16.188], [4.63, 6.809, 21.846], [5.882, 3.31, 20.262], [3.856, 2.318, 15.961], [8.109, 10.65, 16.857], [4.156, 0.445, 17.234], [3.485, 8.561, 22.268], [2.627, 8.506, 18.623], [0.678, 1.562, 22.211], [0.303, 9.36, 17.456], [2.369, 7.442, 10.525], [7.02, 1.571, 18.599], [8.242, 2.324, 17.084], [3.157, 10.311, 20.456], [8.407, 10.312, 20.459], [5.926, 8.561, 22.221], [6.736, 9.786, 14.076], [7.333, 5.023, 18.701], [6.295, 4.907, 11.085], [7.79, 4.796, 14.463], [0.482, 4.926, 14.383], [8.144, 6.747, 17.716], [2.029, 6.931, 16.221], [3.202, 3.194, 13.034], [4.17, 3.249, 10.289], [2.426, 8.661, 12.964], [8.409, 10.614, 14.781], [3.542, 5.678, 15.14], [1.396, 0.918, 14.569]]}, "run_times": ["melt and quench of 2 cells with the learned potential PET-MAD, 64 runs (157 atoms): 2,581 to 6,597 s each on 4 vCPUs (AMD EPYC, Intel Xeon).", "r²SCAN relaxation, 125 runs (157 atoms): 120 to 1,118 s each on 16 vCPUs (AMD EPYC, Intel Xeon).", "HSE06 single point, 4 runs (157 atoms): 373 to 488 s each on 16 vCPUs (AMD EPYC)."]}